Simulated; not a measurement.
{"title": "On amorphous AlF₃, AlCl(CH₃)₂ hands one Cl to one Al atom, and leaves with one of the surface's halogen atoms", "sort": "barrier of a ligand exchange", "process": "A model of a step in thermal atomic layer etching. Materials and reagents are varied systematically, so this pair needn't be a known or workable etch.", "equation": "F* + AlCl(CH₃)₂ → Cl* + AlF(CH₃)₂", "notation": "A star marks what is bound to the surface. Each gas is the one written molecule, though some would condense or form dimers, as those of Al and Ga do strongly.", "surface": "amorphous AlF₃. The reacting atom is one of the top Al atoms, chosen for its low coordination. It starts with 5 F as neighbours, of which 1 F is terminal. Only paths that hand the ligand to that atom were searched.", "series": [{"series": "On fluorides and fluorinated surfaces, AlCl(CH₃)₂ hands one Cl to a metal atom, and leaves with one of the surface's halogen atoms", "what_changes": "the surface", "here": "amorphous AlF₃"}, {"series": "On surfaces of AlF₃, AlCl(CH₃)₂ hands one Cl to a metal atom, and leaves with one of the surface's halogen atoms", "what_changes": "the face or the site", "here": "amorphous AlF₃"}, {"series": "On amorphous AlF₃, a reagent hands one Cl to one Al atom, and leaves with one of the surface's halogen atoms", "what_changes": "the reagent", "here": "AlCl(CH₃)₂"}, {"series": "On amorphous AlF₃, a compound of Al hands one Cl to one Al atom, and leaves with one of the surface's halogen atoms", "what_changes": "the ligands that stay", "here": "AlCl(CH₃)₂"}, {"series": "On amorphous AlF₃, Al(CH₃)₂L hands one L to one Al atom, and leaves with one of the surface's halogen atoms", "what_changes": "the ligand L", "here": "Cl"}], "method": {"slab": "The slab is the lowest of 16 melts that were quenched within about 25 ps by the learned potential PET-MAD with D3(BJ). Both its sides were relaxed in r²SCAN+rVV10 before its lowest atoms were held. For this record DFT relaxed all but the 46 held atoms of the slab's 104 (Al₂₆F₇₈), in a periodic cell of 11.80 by 11.80 Å at 90° (1.39 nm²) that is 27.5 Å high.", "dft": "Plane-wave PAW DFT, with a cutoff of 570 eV (around which the plane waves fade out), the Γ point alone, Gaussian smearing of 0.02 eV and a dipole correction. Each gas is one molecule in a box, at the same cutoff. Structures were converged on r²SCAN+rVV10's own forces, to 0.03 eV/Å unless a doubt says otherwise, by our optimiser, in which a learned potential only chooses the next point. Each energy is then a single point with a search for lower electronic states, magnetic ones included. The values in HSE06-D3(BJ), rev-vdW-DF2, RPBE and ωB97M-V are such single points on r²SCAN+rVV10's structures, and not those methods' own minima or saddles. RPBE has no dispersion term, so can put a state that dispersion binds, as it does a large adsorbed molecule, far too high.", "search": "Paths were searched with the potential PET-MAD (PET-MAD-S 1.6, learned from r²SCAN without spin), with D3(BJ) added. From 15 choices of reacting atoms it relaxed 299 poses with the bonds half made, tried to climb from 46 of them to saddles, and drove the bonds from 20 other starts, and found 28 paths, repeats included. The choices were of these sorts: Al goes to a terminal F of the same Al atom; Al goes to a bridging F of the same Al atom; Al goes to a bridging F that isn't bonded to that Al atom. 3 of the lowest paths were then tried in DFT. The record gives one that runs downhill from the gas if there is one, and otherwise the lowest, preferring those without side reactions. Each saddle has a negative curvature in DFT, and was followed down on both sides. A lower path, or another reaction altogether, may exist. Any barrier between the gas and the path's start wasn't searched for in DFT. Where a path's products lie above its saddle, it was ranked mostly by their energy in the potential. The potential also searched for deeper bound states, from about 30 starts in which the ligand had already passed. By the potential, none was deep enough for its rise to the products to exceed the path's largest.", "zero_point_terms": "They are harmonic, from the vibrations of 16 atoms at and around the reacting bonds, with all the others held.", "warnings": "The optimiser's points go through the program's interface for dynamics, which can warn of a trajectory's energy whenever the search jumps to an unrelated structure. A real change of electronic state at a given structure shows against its single point, and is then listed as a doubt."}, "known_errors": ["This sort missed our check against the temperatures at which chlorosilanes begin to exchange Cl for F on fluoride powders, which tests only an order. Over 14 cases, the path's highest point over the free reagent in r²SCAN+rVV10 put 16 of 22 like pairs (73%) in the measured order, where the mark was 75% and chance gives 50%. No other reagent or sort of surface was tested. Si(CH₃)₄, which doesn't react, lay above SiCl₄ on 5 of the 5 fluorides that have both values, where the mark was 5 of 6. No single step's measured barrier was found.", "A search with twice the effort and another seed led DFT to a highest saddle or a product over 0.1 eV lower in 8 of 28 repeated cases (by up to 1.19 eV), and to another sort of outcome in 3. On bare oxides alone, it found a lower one in 4 of 7. A finer k-mesh changed 14 cases' energies by 0.003 eV on average (0.4% of their mean size), and by at most 0.01.", "Molecules and crystals passed our check of the changes between like cases, against measured or tabulated enthalpies, which include the vibrations that these energies lack. r²SCAN+rVV10's mean errors, with their shares of the enthalpies' mean size, were 0.17 eV (5%) for 19 sublimations of halides, 0.10 eV (9%) for 13 gaseous dimers and adducts, 0.31 eV (33%) for 9 gas reactions that each exchange two to four F for Cl (half of it from InF₃ alone) and 0.33 eV (35%) for 4 reactions that form gaseous acetylacetonates. In the first two groups its values mostly lie above the enthalpies. On r²SCAN+rVV10's structures the four shares were 4, 8, 50 and 52% in HSE06-D3(BJ); 11, 10, 39 and 46% in rev-vdW-DF2; 43, 42, 41 and 53% in RPBE; 4, 5, 35 and 24% in ωB97M-V.", "Energies are electronic ones, extrapolated to no smearing, with no zero-point, thermal or entropy terms and no spin–orbit coupling. They hold for this slab and coverage, and the slab's size wasn't varied for this case."], "doubts": ["An amorphous surface has many unlike sites, and this is one site of one small model.", "Some of these results are doubtful; see the notes after them."], "reacting_bonds": {"site_and_mechanism": "Al goes to a terminal F of the same Al atom", "bonds_to_form": ["Cl106–Al17", "Al105–F99"], "bonds_to_break": ["Al105–Cl106"], "bonds_free_to_break_or_stay": ["F99–Al17"]}, "outcome": "One saddle was found on the path. The step's largest rise is from the adsorbed complex to the products apart.", "values": [{"quantity": "barrier", "definition": "The energy of the saddle less that of the adsorbed complex. The path itself starts 0.74 eV above the latter, and no barrier between those two was calculated.", "eV": {"r²SCAN+rVV10": 0.99, "HSE06-D3(BJ)": 1.05, "rev-vdW-DF2": 0.92, "RPBE": 0.86, "ωB97M-V": 0.94}, "agreement": "The slab's 4 methods with dispersion span 0.13 eV, or 13% of r²SCAN+rVV10's value.", "zero_point_term_to_add_eV": {"r²SCAN+rVV10": -0.02}}, {"quantity": "saddle's energy from the gas", "definition": "The energy of the saddle less that of the reactants apart. It's negative where the saddle lies below the gas's level.", "eV": {"r²SCAN+rVV10": -1.12, "HSE06-D3(BJ)": -1.0, "rev-vdW-DF2": -0.92, "RPBE": -0.15, "ωB97M-V": -1.13}, "agreement": "The slab's 4 methods with dispersion agree on the sign, and span 0.21 eV, or 19% of r²SCAN+rVV10's value. RPBE, without dispersion, has the same sign as r²SCAN+rVV10.", "zero_point_term_to_add_eV": {"r²SCAN+rVV10": 0.03}}, {"quantity": "reverse barrier", "definition": "The energy of the saddle less that of the path's end.", "eV": {"r²SCAN+rVV10": 0.11, "HSE06-D3(BJ)": 0.11, "rev-vdW-DF2": 0.09, "RPBE": 0.11, "ωB97M-V": 0.09}, "agreement": "The slab's 4 methods with dispersion span 0.02 eV, or 18% of r²SCAN+rVV10's value.", "zero_point_term_to_add_eV": {"r²SCAN+rVV10": 0.0}}, {"quantity": "largest rise", "definition": "Each method's own largest rise from one state to a later one, between the reactants and the products, among the states that it calculated. In r²SCAN+rVV10 it's from the adsorbed complex to the products apart.", "eV": {"r²SCAN+rVV10": 2.22, "HSE06-D3(BJ)": 2.14, "rev-vdW-DF2": 1.93, "RPBE": 1.13, "ωB97M-V": 2.14}, "agreement": "The slab's 4 methods with dispersion span 0.29 eV, or 13% of r²SCAN+rVV10's value.", "zero_point_term_to_add_eV": {"r²SCAN+rVV10": -0.06}}, {"quantity": "adsorption energy", "definition": "The energy of the adsorbed complex less that of the reactants apart. It's negative where the gas binds. That state is a chemically bound adduct, with Al105–F64 formed. Only places near the reacting sites were searched.", "eV": {"r²SCAN+rVV10": -2.11, "HSE06-D3(BJ)": -2.05, "rev-vdW-DF2": -1.84, "RPBE": -1.01, "ωB97M-V": -2.06}, "agreement": "The slab's 4 methods with dispersion agree on the sign, and span 0.27 eV, or 13% of r²SCAN+rVV10's value. RPBE, without dispersion, has the same sign as r²SCAN+rVV10.", "zero_point_term_to_add_eV": {"r²SCAN+rVV10": 0.05}}, {"quantity": "reaction energy", "definition": "The energy of the products apart less that of the reactants apart. It's negative where the step releases energy. The surface after was relaxed from this path's end, and may not be in its lowest form.", "eV": {"r²SCAN+rVV10": 0.11, "HSE06-D3(BJ)": 0.09, "rev-vdW-DF2": 0.08, "RPBE": 0.12, "ωB97M-V": 0.08}, "agreement": "The slab's 4 methods with dispersion agree on the sign, and span 0.03 eV, or 27% of r²SCAN+rVV10's value. RPBE, without dispersion, has the same sign as r²SCAN+rVV10.", "zero_point_term_to_add_eV": {"r²SCAN+rVV10": -0.01}}, {"quantity": "reaction energy before anything leaves", "definition": "The energy of the path's end less that of the reactants apart.", "eV": {"r²SCAN+rVV10": -1.23, "HSE06-D3(BJ)": -1.11, "rev-vdW-DF2": -1.01, "RPBE": -0.26, "ωB97M-V": -1.22}, "agreement": "The slab's 4 methods with dispersion agree on the sign, and span 0.22 eV, or 18% of r²SCAN+rVV10's value. RPBE, without dispersion, has the same sign as r²SCAN+rVV10.", "zero_point_term_to_add_eV": {"r²SCAN+rVV10": 0.04}}, {"quantity": "desorption energy of what leaves", "definition": "The energy of the products apart less that of the path's end. It includes the surface's relaxation afterwards, and no barrier to it was searched for.", "eV": {"r²SCAN+rVV10": 1.34, "HSE06-D3(BJ)": 1.2, "rev-vdW-DF2": 1.1, "RPBE": 0.38, "ωB97M-V": 1.3}, "agreement": "The slab's 4 methods with dispersion agree on the sign, and span 0.24 eV, or 18% of r²SCAN+rVV10's value. RPBE, without dispersion, has the same sign as r²SCAN+rVV10.", "zero_point_term_to_add_eV": {"r²SCAN+rVV10": -0.05}}], "rate_constants": {"about": "log₁₀ of rates in s⁻¹ over one saddle at one site, by harmonic transition-state theory. Each takes its method's energies, and r²SCAN+rVV10's quantum vibrations of the atoms that the zero-point terms cover, with those under 50 cm⁻¹ raised to that. The spread is that of the methods with dispersion. It isn't the whole error, since tunnelling, other paths, anharmonic motion and the other atoms' entropy are left out. None is given where a barrier is too low for the theory, or from a molecule that the method binds by under 3kT. They haven't been checked against measurements, and aren't rates of growth or etching.", "tables": [{"of": "From the adsorbed complex over the saddle. The molecule can desorb instead, so this doesn't rank gases by how readily they react. The products lie above this saddle, so the whole step can be far slower.", "rates": [{"celsius": 150, "log10_per_second": {"r²SCAN+rVV10": 1.1, "HSE06-D3(BJ)": 0.4, "rev-vdW-DF2": 1.9, "RPBE": 2.6, "ωB97M-V": 1.8}, "spread_in_decades": 1.5}, {"celsius": 250, "log10_per_second": {"r²SCAN+rVV10": 3.4, "HSE06-D3(BJ)": 2.7, "rev-vdW-DF2": 4.0, "RPBE": 4.6, "ωB97M-V": 3.9}, "spread_in_decades": 1.3}, {"celsius": 350, "log10_per_second": {"r²SCAN+rVV10": 4.9, "HSE06-D3(BJ)": 4.4, "rev-vdW-DF2": 5.4, "RPBE": 5.9, "ωB97M-V": 5.3}, "spread_in_decades": 1.0}]}, {"of": "Backwards from the path's end over the saddle. The molecule can desorb instead, so this doesn't rank gases by how readily they react.", "rates": [{"celsius": 150, "log10_per_second": {"r²SCAN+rVV10": 11.4, "HSE06-D3(BJ)": 11.4, "rev-vdW-DF2": 11.6, "RPBE": 11.4, "ωB97M-V": 11.6}, "spread_in_decades": 0.2}, {"celsius": 250, "log10_per_second": {"r²SCAN+rVV10": 11.7, "HSE06-D3(BJ)": 11.7, "rev-vdW-DF2": 11.9, "RPBE": 11.7, "ωB97M-V": 11.8}, "spread_in_decades": 0.2}, {"celsius": 350, "log10_per_second": {"r²SCAN+rVV10": 11.8, "HSE06-D3(BJ)": 11.8, "rev-vdW-DF2": 12.0, "RPBE": 11.9, "ωB97M-V": 12.0}, "spread_in_decades": 0.2}]}]}, "notes": ["The potential also found a route to the products apart with no saddle, whose top it puts at +0.0 eV, so the gas may be able to leave without crossing this one.", "The bond Al105–F99 is already made at the path's start, so the reagent is chemically bound there, and any barrier to that bond's forming is unknown."], "states": {"about": "All of these are r²SCAN+rVV10's, unless a key names another method. An atom's number is its place in the cell, and a bonded neighbour is any atom within about 1.3 times the sum of the covalent radii, which at a saddle can be a mere contact. Energies count from the surface before the step, with any arriving gas far away. An imaginary wavenumber is from DFT's curvature along a direction that the optimiser's model gave, so its size is a lower limit. A slab's gap and edges are those of the whole thin slab at its k-points, surface states and underside included, so they aren't the material's own. Where a molecule has no bound empty level, its LUMO is a state of its box. The dipole is the whole cell's, and is positive where its positive end is on top.", "in_order": [{"state": "the surface before the step", "is": "a minimum", "lengths_Å": {"F99–Al17": 1.64}, "bonded_neighbours_Å": {"Al17": "F99 1.64, F79 1.80, F37 1.80, F102 1.83, F95 1.86", "F99": "Al17 1.64"}, "bader_charges_e": {"Al17": 2.64, "F99": -0.86}, "gap_eV": {"r²SCAN+rVV10": 6.56, "HSE06-D3(BJ)": 7.94}, "band_edges_from_the_vacuum_eV": {"r²SCAN+rVV10": {"highest_filled": -9.36, "lowest_empty": -2.8}, "HSE06-D3(BJ)": {"highest_filled": -10.57, "lowest_empty": -2.63}}, "dipole_e_Å": 0.62}, {"state": "the arriving gas", "is": "a molecule of AlC₂H₆Cl", "lengths_Å": {"Al105–Cl106": 2.11}, "bonded_neighbours_Å": {"Al105": "C111 1.94, C107 1.94, Cl106 2.11", "Cl106": "Al105 2.11"}, "bader_charges_e": {"Al105": 2.36, "Cl106": -0.85}, "homo_lumo_gap_eV": {"r²SCAN+rVV10": 5.82, "HSE06-D3(BJ)": 6.49}}, {"state": "the adsorbed complex", "is": "a minimum off the path, the lowest that was found with the gas whole, which may lie at another site", "energy_eV": -2.11, "lengths_Å": {"Al105–Cl106": 2.45, "Al105–F64": 1.85, "Cl106–Al19": 2.29}, "bonded_neighbours_Å": {"Al19": "F27 1.79, F71 1.80, F40 1.80, F74 1.81, F58 1.83, Cl106 2.29", "F64": "Al8 1.80, Al105 1.85", "Al105": "F64 1.85, C111 1.93, C107 1.93, Cl106 2.45", "Cl106": "Al19 2.29, Al105 2.45"}, "bader_charges_e": {"Al19": 2.64, "F64": -0.91, "Al105": 2.42, "Cl106": -0.83, "sum over the atoms from the gas": 0.09}, "gap_eV": {"r²SCAN+rVV10": 4.72, "HSE06-D3(BJ)": 5.57}, "dipole_e_Å": 0.85, "other_bonds_since_the_reactants": "Al19–Cl106 and F64–Al105 formed"}, {"state": "the path's start", "is": "a minimum", "energy_eV": -1.37, "lengths_Å": {"Cl106–Al17": 2.33, "Al105–F99": 1.83, "Al105–Cl106": 2.31, "F99–Al17": 1.8}}, {"state": "the saddle", "is": "a saddle", "energy_eV": -1.12, "lengths_Å": {"Cl106–Al17": 2.2, "Al105–F99": 1.79, "Al105–Cl106": 2.79, "F99–Al17": 1.88}, "angles_deg": {"Al105–Cl106–Al17": 78, "F99–Al17–Cl106": 83, "Cl106–Al105–F99": 68, "Al17–F99–Al105": 121}, "imaginary_wavenumber_per_cm": 117, "bonded_neighbours_Å": {"Al17": "F79 1.81, F37 1.82, F99 1.88, F102 1.92, F95 1.97, Cl106 2.20", "F99": "Al105 1.79, Al17 1.88", "Al105": "F99 1.79, F31 2.40, C107 1.93, C111 1.94, Cl106 2.79", "Cl106": "Al17 2.20, Al105 2.79"}, "bader_charges_e": {"Al17": 2.63, "F99": -0.92, "Al105": 2.43, "Cl106": -0.82}, "gap_eV": {"r²SCAN+rVV10": 4.64, "HSE06-D3(BJ)": 5.46}, "dipole_e_Å": 0.99, "other_bonds_since_the_reactants": "F31–Al105 formed"}, {"state": "the path's end", "is": "a minimum", "energy_eV": -1.23, "lengths_Å": {"Cl106–Al17": 2.15, "Al105–F99": 1.8, "Al105–Cl106": 3.51, "F99–Al17": 1.89}, "bonded_neighbours_Å": {"Al17": "F79 1.81, F37 1.84, F99 1.89, F102 1.97, F95 2.05, Cl106 2.15", "F99": "Al105 1.80, Al17 1.89", "Al105": "F99 1.80, F31 1.96, C107 1.93, C111 1.94", "Cl106": "Al17 2.15"}, "bader_charges_e": {"Al17": 2.62, "F99": -0.92, "Al105": 2.46, "Cl106": -0.81}, "gap_eV": {"r²SCAN+rVV10": 4.52, "HSE06-D3(BJ)": 5.36}, "dipole_e_Å": 0.88, "other_bonds_since_the_reactants": "F31–Al105 formed"}, {"state": "the surface after the step", "is": "a minimum", "lengths_Å": {"Cl106–Al17": 2.08}, "bonded_neighbours_Å": {"Al17": "F79 1.80, F37 1.81, F102 1.84, F95 1.86, Cl106 2.08", "Cl106": "Al17 2.08"}, "bader_charges_e": {"Al17": 2.61, "Cl106": -0.81}, "gap_eV": {"r²SCAN+rVV10": 5.67, "HSE06-D3(BJ)": 6.55}, "band_edges_from_the_vacuum_eV": {"r²SCAN+rVV10": {"highest_filled": -8.45, "lowest_empty": -2.77}, "HSE06-D3(BJ)": {"highest_filled": -9.15, "lowest_empty": -2.6}}, "dipole_e_Å": 0.64}, {"state": "the leaving gas", "is": "a molecule of AlC₂H₆F", "lengths_Å": {"Al105–F99": 1.66}, "bonded_neighbours_Å": {"F99": "Al105 1.66", "Al105": "F99 1.66, C111 1.94, C107 1.94"}, "bader_charges_e": {"F99": -0.89, "Al105": 2.41}, "homo_lumo_gap_eV": {"r²SCAN+rVV10": 6.15, "HSE06-D3(BJ)": 6.69}}]}, "structures": {"about": "Positions in Å of the reacting groups and the atoms that hold them, with the vacuum along +z. The minima and saddles are r²SCAN+rVV10's. The slab is periodic in its plane, so two bonded atoms may be printed a cell apart.", "the path's start": "Al17 8.92 16.88 15.11; F31 12.03 13.01 16.09; F37 7.15 16.90 14.80; F79 10.70 17.03 14.88; F95 8.95 18.76 14.76; F99 9.03 15.28 15.93; F102 8.98 15.80 13.54; Al105 9.20 15.38 17.75; Cl106 8.77 17.61 17.31; C107 7.66 14.54 18.55; H108 7.52 14.85 19.59; H109 6.73 14.78 18.02; H110 7.75 13.45 18.57; C111 11.07 15.25 18.25; H112 11.24 15.69 19.24; H113 11.41 14.21 18.29; H114 11.71 15.78 17.54", "the saddle": "Al17 8.97 16.78 15.14; F31 11.79 13.19 16.06; F37 7.18 16.83 14.80; F79 10.72 17.03 14.81; F95 8.95 18.72 14.78; F99 9.43 15.05 15.71; F102 8.97 15.80 13.48; Al105 10.42 14.81 17.19; Cl106 8.93 17.17 17.31; C107 9.54 13.54 18.34; H108 8.89 14.03 19.07; H109 8.91 12.85 17.77; H110 10.26 12.94 18.90; C111 12.08 15.79 17.44; H112 12.00 16.46 18.30; H113 12.90 15.10 17.63; H114 12.35 16.42 16.59", "the path's end": "Al17 8.97 16.77 15.23; F31 11.77 13.17 16.03; F37 7.19 16.81 14.77; F79 10.72 17.05 14.84; F95 8.96 18.76 14.77; F99 9.50 15.05 15.82; F102 8.99 15.75 13.55; Al105 10.63 14.39 17.06; Cl106 8.72 17.33 17.29; C107 9.62 13.14 18.13; H108 8.88 13.65 18.75; H109 9.07 12.42 17.52; H110 10.26 12.56 18.80; C111 12.01 15.66 17.54; H112 11.67 16.34 18.33; H113 12.90 15.14 17.92; H114 12.32 16.29 16.71"}, "notes_on_the_results": {"doubts": ["The path's start lies 0.74 eV above the adsorbed complex. No path up to it was converged, so a higher saddle may lie there.", "In the adsorbed complex, from which the barrier counts, the gas is bonded to Al19 and F64 and not to the reacting site. In r²SCAN+rVV10 0.74 eV of that value is its move from there to the path's start."]}, "run_times": ["search for a molecule's low forms with the learned potential OrbMol-v2, 2 runs (10 atoms): 18 to 21 s each on 8 vCPUs (AMD EPYC).", "search for the step's paths with the learned potential PET-MAD and D3(BJ) (114 atoms): 4,833 s on 16 vCPUs (AMD EPYC).", "r²SCAN+rVV10 relaxation, with the learned potential PET-MAD choosing the steps, 7 runs (104 to 114 atoms): 37 to 113 s each on 16 vCPUs (AMD EPYC, Intel Xeon).", "r²SCAN+rVV10 single point, with a search for lower electronic states, 10 runs (104 to 114 atoms): 44 to 130 s each on 16 vCPUs (AMD EPYC, AMD EPYC 9755, Intel Xeon, Intel Xeon 6975P-C).", "r²SCAN+rVV10 relaxation of a molecule in the DFT code, with the learned potential PET-MAD choosing the steps, 3 runs (10 atoms): 19 to 38 s each on 8 vCPUs (AMD EPYC, Intel Xeon).", "r²SCAN+rVV10 single point of a molecule in the DFT code, with a search for lower electronic states, 5 runs (10 atoms): 26 to 54 s each on 8 vCPUs (AMD EPYC, Intel Xeon).", "r²SCAN+rVV10 search for saddles and their ends in the DFT code, with the learned potential PET-MAD choosing the steps (114 atoms): 598 s on 16 vCPUs (AMD EPYC).", "rev-vdW-DF2 single point of a molecule in the DFT code, with a search for lower electronic states, 4 runs (10 atoms): 18 to 38 s each on 8 vCPUs (AMD EPYC, AMD EPYC 9755).", "RPBE single point of a molecule in the DFT code, with a search for lower electronic states, 4 runs (10 atoms): 11 to 25 s each on 8 vCPUs (AMD EPYC, AMD EPYC 9755).", "HSE06-D3(BJ) single point of a molecule in the DFT code, with a search for lower electronic states, 4 runs (10 atoms): 29 to 45 s each on 8 vCPUs (AMD EPYC, AMD EPYC 9755).", "ωB97M-V single point of a molecule in the DFT code, with a search for lower electronic states, 2 runs (10 atoms): 50 to 118 s each on 8 vCPUs (AMD EPYC, AMD EPYC 9755).", "rev-vdW-DF2 single point, with a search for lower electronic states, 3 runs (104 atoms): 31 to 259 s each on 16 vCPUs (AMD EPYC, Intel Xeon).", "RPBE single point, with a search for lower electronic states, 3 runs (104 atoms): 21 to 60 s each on 16 vCPUs (AMD EPYC, Intel Xeon).", "HSE06-D3(BJ) single point, with a search for lower electronic states (104 atoms): 155 s on 16 vCPUs (AMD EPYC).", "ωB97M-V single point, with a search for lower electronic states (104 atoms): 1,062 s on 16 vCPUs (Intel Xeon).", "rev-vdW-DF2 single points on 4 structures in the DFT code, with a search for lower electronic states (114 atoms): 350 s on 16 vCPUs (Intel Xeon).", "RPBE single points on 4 structures in the DFT code, with a search for lower electronic states (114 atoms): 124 s on 16 vCPUs (AMD EPYC).", "HSE06-D3(BJ) single points on 4 structures in the DFT code, with a search for lower electronic states (114 atoms): 1,601 s on 16 vCPUs (Intel Xeon).", "ωB97M-V single points on 4 structures in the DFT code, with a search for lower electronic states (114 atoms): 4,817 s on 16 vCPUs (Intel Xeon).", "r²SCAN+rVV10 force constants by finite differences in the DFT code, 5 runs (104 to 114 atoms): 250 to 978 s each on 16 vCPUs (AMD EPYC, Intel Xeon).", "r²SCAN+rVV10 force constants by finite differences in the DFT code, 2 runs (10 atoms): 241 to 595 s each on 8 vCPUs (AMD EPYC, AMD EPYC 9755).", "search for bound states with the learned potential PET-MAD and D3(BJ) (114 atoms): 321 s on 16 vCPUs (Intel Xeon).", "HSE06-D3(BJ) single point, with a search for lower electronic states, 2 runs (104 atoms): 11 to 12 s each on one H200.", "ωB97M-V single point, with a search for lower electronic states, 2 runs (104 atoms): 23 to 33 s each on one H200.", "search for low forms with the learned potential PET-MAD and D3(BJ) (104 atoms): 915 s on 16 vCPUs (AMD EPYC).", "r²SCAN+rVV10 relaxation of a molecule in the DFT code, with the learned potential OrbMol-v2 choosing the steps, 2 runs (10 atoms): 19 to 28 s each on 16 vCPUs (AMD EPYC).", "a run of the DFT code that needed more memory, 2 runs (10 atoms): 33 to 49 s each on 8 vCPUs (AMD EPYC).", "ωB97M-V single point of a molecule in the DFT code, with a search for lower electronic states, 2 runs (10 atoms): 17 to 19 s each on one H200."]}